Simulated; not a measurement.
{"formula": "BaYCuSe3", "space_group": "Cmcm", "property": "point defect", "of": {"defect": "K on Ba's site"}, "method": {"name": "r²SCAN+rVV10 supercell at one k-point, searched from several starting structures in PBEsol, corrected for its size, and set against HSE06's band edges", "program": "VASP 6.6.1, with our DFT code for the band edges and the permittivity, and pydefect 0.10.1 for the correction", "known_error": "Twenty-four acceptors' levels were 0.26 eV from measured ones on average, and mostly too deep; formation energies were 0.5 eV off for Schottky and Frenkel pairs, nearly all in halides, and a like calculation of neutral oxygen vacancies was 0.8 eV off."}, "notes": ["Charges from +1 to −1 were calculated, in a supercell of 60 atoms whose images lie 10.6 Å apart. There, at one mean-value k-point, away from Γ, VASP relaxed eight defect structures with PBEsol, and then, with r²SCAN+rVV10, the best at each charge that the defect held. A relaxation stops, often at its first step in the second functional, once it is predicted to gain under 4 meV more in the first or 8 meV in the second, and that gain is counted. One that runs out of steps may have up to 50 meV left. The size correction (after Kumagai and Oba) uses a static permittivity of 12.4 to 15.9 by axis.", "Only the nearest neighbours are listed, so longer bonds may be left out.", "The remaining notes are on the crystal's structure and ground state.", "r²SCAN+rVV10 puts Cu's and Ag's filled d levels too high, so such a compound's gap is typically 0.6 to 1.1 eV too narrow, and can close."], "structure": {"cell": {"a": 4.148, "b": 13.908, "c": 10.591}, "sites": [["Ba", "4c", 0, 0.2538, 0.25], ["Y", "4a", 0, 0, 0], ["Cu", "4c", 0, 0.533, 0.25], ["Se", "4c", 0, 0.9321, 0.25], ["Se", "8f", 0, 0.3648, 0.5616]], "relaxed_in": "r²SCAN+rVV10", "starting_structure": "a calculated one from the Materials Project"}, "values": {"host_band_gap_eV": 1.78, "stable_charges": [0, -1], "transition_levels": [{"charges": "0/-1", "above_valence_band_eV": 0.04, "below_conduction_band_eV": 1.74, "kind": "shallow acceptor"}], "formation_energy_with_fermi_level_at_valence_band_top_eV": {"0": 0.47, "-1": 0.51}, "formation_energy_with_fermi_level_in_mid_gap_eV": -0.38, "growth_for_these_energies": {"favours_the_defect": "most", "chemical_potentials_from_elements_at_0_K_eV": {"K": -2.46, "Ba": -4.99}, "in_equilibrium_with": ["solid CuSe from our own calculations", "solid KYSe₂ (structure by analogy)"]}}, "ground_state": {"method": "r²SCAN+rVV10", "program": "our DFT code", "energy_above_hull_meV_per_atom": 0, "magnetic_order": "none"}, "notes_on_the_results": {"notes": ["Aligned by the mean electrostatic potential, HSE06's valence-band top lies 0.50 eV below r²SCAN+rVV10's, and its conduction-band bottom 0.09 eV above r²SCAN+rVV10's, whose gap is 1.19 eV with the supercell's settings. Unless it is said below, a deep level stays put while those edges move, so its depth changes by that edge's shift.", "The level (0/−1) is shallow: no deeper state of its hole was found by a search that began in PBEsol, and a hydrogen-like model with a calculated band mass of 0.59 free-electron masses binds it by roughly 0.04 eV.", "At a charge of −1, it has 8 Se at 3.25 to 3.67 Å and 3 Cu at 3.71 to 3.95 Å, where Ba had 8 Se at 3.23 to 3.64 Å and 3 Cu at 3.71 to 3.88 Å.", "With the Fermi level less than 1.27 eV below the conduction-band bottom its energy is below zero, so it would form until it had pushed the Fermi level back."]}, "run_times": {"this_property": ["Our DFT code, r²SCAN single point, 2 runs (12 atoms): 16 s (144 k-points) and 19 s (48 k-points) on 4 vCPUs (AMD EPYC).", "Our DFT code, r²SCAN single point with band energies, 2 runs (12 atoms, 48 k-points): 17 s (bands at 8 k-points) and 29 s (bands at 52 k-points) on 4 vCPUs (AMD EPYC).", "Our DFT code, HSE06 single point with band energies (12 atoms, 81 k-points, bands at 2 k-points): 4.0 min on 16 vCPUs (AMD EPYC).", "Our DFT code, r²SCAN single point with band energies (12 atoms, 96 k-points, bands at 4 k-points): 18 s on 4 vCPUs (AMD EPYC).", "Our DFT code, r²SCAN DFPT Γ-point phonons, permittivity and Born charges with their ground state (12 atoms, 96 k-points, further k-points of its own for the field's response): 79 s on 16 vCPUs (AMD EPYC).", "pydefect, finite-size charge corrections, 10 runs: 2 to 3 s each on 4 vCPUs (AMD EPYC), summing to 27 s.", "Its runs, timed or not, include those on the perfect crystal, and any on an element, but not those behind its hull of competing phases."]}}